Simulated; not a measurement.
{"formula": "Y6SbAs3P2", "space_group": "C2/m", "property": "plasma frequency and Fermi velocity", "method": {"name": "r²SCAN", "program": "The DFT code and BoltzTraP2 26.3.1", "known_error": "In our tests on 28 metals, its plasma frequencies missed the measured ones by 13% in the median and were mostly too high, most of all in the magnets Fe and FeSn, at 1.7 and 2.6 times the measured."}, "notes": ["BoltzTraP2 interpolated the bands from 1453 irreducible k-points. The sums over the Fermi surface are at 300 K, without spin–orbit coupling. The plasma frequency is Drude's, unscreened. All electrons are taken to have one mean free path λ, which isn't calculated. Correlations that make electrons heavier are left out."], "values": {"plasma_frequency_eV": 1.71, "rms_fermi_velocity_1e5_m_per_s": 5.67, "resistivity_times_mean_free_path_1e-16_ohm_m2": 97.9, "lowest_plasma_frequency_eV": 1.64, "highest_plasma_frequency_eV": 1.82, "resistivity_times_mean_free_path_along_best_axis_1e-16_ohm_m2": 84.7, "resistivity_times_mean_free_path_along_worst_axis_1e-16_ohm_m2": 110}, "structure": {"cell": {"a": 18, "b": 4.125, "c": 8.285, "beta": 103.17}, "sites": [["Y", "4i", 0.1694, 0, 0.5801], ["Y", "4i", 0.1723, 0, 0.0916], ["Y", "4i", 0.4974, 0, 0.7361], ["Sb", "2a", 0, 0, 0], ["As", "2c", 0, 0, 0.5], ["As", "4i", 0.3347, 0, 0.1683], ["P", "4i", 0.332, 0, 0.6641]], "relaxed_in": "r²SCAN", "starting_structure": "a calculated one from the Alexandria database"}, "ground_state": {"method": "r²SCAN", "program": "dft", "energy_above_hull_meV_per_atom": 30, "magnetic_order": "none"}, "notes_on_the_results": {"notes": ["The plasma frequency is 1.82 eV at 3° from the normal to the bc plane, 1.67 along b and 1.64 at 3° from c, with a root mean square of 1.71. On their own k-mesh, these sums have 0.087 states per eV and atom at the Fermi level.", "The resistivity times λ is 84.7 × 10⁻¹⁶ Ω m² at 2° from the normal to the bc plane, 103 along b and 110 at 2° from c, with a harmonic mean of 97.9."]}, "run_times": {"this_property": ["r²SCAN single point with band energies, 7 runs (12 atoms, 160 k-points): from 13 s (bands at 82 k-points) to 55 s (bands at 1,453 k-points) on 16 vCPUs (AMD EPYC), summing to 3.1 min.", "BoltzTraP2, band interpolation and Boltzmann transport, 4 runs (12 atoms, 5 bands): from 3 s (82 irreducible k-points) to 11 s (1,453 irreducible k-points) on 4 vCPUs (AMD EPYC), summing to 20 s.", "Together these used 51 vCPU-minutes."]}}